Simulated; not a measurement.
{"film": "amorphous In–Ga oxide (In:Ga = 1:2)", "defect": "an oxygen vacancy", "method": "Plane-wave PAW DFT in VASP 6.6.1, with the potentials In_d, Ga_d_GW, Zn, O and H, at 450 eV, in a periodic amorphous cell of about 72 metal atoms, made self-consistent at the one k-point (¼, ¼, ¼). Each run begins with a rough one in PBEsol, which in a charged cell gives a BRMIX warning, as it starts from neutral atoms. Every run is a single point at a structure that r²SCAN relaxed in our DFT code, in a cell that a learned potential had quenched. A defect's structure is a minimum from a search about one site. It needn't be the lowest there, nor its charge the stable one. The cell has one defect for about 100 O, and a uniform background cancels any charge. Its O are matched to the perfect film's by the least movement, which also names any vacant site, and a distance from the defect is from the nearest of that site and its H. r²SCAN and LAK are meta-GGAs, and HSE06 is a screened hybrid. A quadrupole coupling, as NMR sees it, is C_Q = eQV_zz/h, where V_zz is the largest principal value in size of the electric field gradient at the nucleus, with the atoms at rest and no spin. η is that tensor's asymmetry, from 0 to 1, and near 1 the sign of C_Q means little. Q is 2.85783 for ²H, −25.58 for ¹⁷O, 772 for ¹¹⁵In, 107 for ⁷¹Ga and 122 for ⁶⁷Zn, in mb (Pyykkö, Mol. Phys. 116, 1328, 2018), the last good to 8%. The cores are frozen, so their polarisation is left out. The atoms described are any H, any hydroxyl's O, the nearest metal to any H on metal and, where electrons are trapped, the nearby metal or pair of metals whose spheres gain most s electrons in r²SCAN. Beside an H, those must also match the metals that hold the electrons in our DFT code. If that leaves no O or no metal, the most changed one is added, which is that within 4 Å whose 1s level the defect moves most, up or down. In, Ga and Zn count as bonded to O within 2.65, 2.35 and 2.5 Å, and to H within 2.45, 2.2 and 2.25, and H to O within 1.3. Sites with no such form, which can be most of them, give no value. Two sites that lead to one form count once, and a quantity is over those that have it in all its methods.", "film's_making": "The film is modelled by 8 cubic, periodic and stoichiometric cells of 180 atoms, with no surface and no hydrogen of their own. A learned potential cooled each from a melt, at 10 K/ps from 1,900 to 700 K, at no pressure. r²SCAN relaxed the cells to zero pressure, though a cube keeps a shear stress of about 1 GPa, and aged them: it put a vacancy (neutral, and +2) or a proton at each O, or a hydride beside each metal atom, relaxed, undid that and relaxed again, and kept any form that was over 0.04 eV lower with no O–O or metal–metal bond. A wider search can still find lower ones. A sputtered or ALD film isn't made so, and its structure may differ.", "known_errors": "Against PySCF's r²SCAN with all electrons in 11 small molecules, the gradients at In, Ga and Zn were on average 10 to 12% too small with the usual potentials, and 2 to 4% with semicore ones, which free the next s and p shells. With either they were about 4% too small at O, and 3% too large at H. In four cells of amorphous InGaZnO₄, semicore potentials raised In's by 10%, Ga's by 9% and Zn's by 4%. No value here is corrected for that. In five defects' cells with the usual potentials, a cutoff of 600 eV or four k-points moved an element's in r²SCAN by under 1% on average. No larger cell was tried, and no second code has repeated a film.", "lab_check": "Against seven measured couplings of Zn, Ga and O in crystalline oxides and hydroxides, r²SCAN's median miss was 20%, which misses our bar of 15%, LAK's 20% and HSE06's 18%. r²SCAN's were 20 to 26% too small at three Ga, 43% at the one Zn, and up to 17% too large at three O. With semicore potentials, which we tried afterwards, its median miss was 18%. We found none at In or H, or in a film.", "summary_of": "Quadrupole couplings", "density_g/cm³": 5.82, "cells": 8, "the size of ¹¹⁵In's C_Q at a metal with a share of the trapped electrons at charge 0, in MHz": {"values": 25, "how_many_of_those_are_of_a_form_that": {"leaves a lasting rearrangement of the film": 2, "is shallow in r²SCAN, and may ionise in a larger cell": 1}, "mean": {"r²SCAN": 298, "LAK": 304, "HSE06": 317}, "standard_deviation": {"r²SCAN": 100, "LAK": 98, "HSE06": 104}, "most": {"r²SCAN": 492, "LAK": 493, "HSE06": 523}, "mean_by_the_atom's_neighbours,_or_for_a_hydroxyl's_H_by_its_O's": {"3 O (5 values)": {"r²SCAN": 365, "LAK": 368, "HSE06": 387}, "4 O (14 values)": {"r²SCAN": 270, "LAK": 277, "HSE06": 289}, "5 O (5 values)": {"r²SCAN": 271, "LAK": 278, "HSE06": 289}}}, "the size of ¹¹⁵In's C_Q at the most changed metal within 4 Å at charge +2, in MHz": {"values": 16, "how_many_of_those_are_of_a_form_that": {"lies over another that a wider search found at its site": 4, "leaves a lasting rearrangement of the film": 8}, "mean": {"r²SCAN": 278, "LAK": 275, "HSE06": 293}, "standard_deviation": {"r²SCAN": 88, "LAK": 87, "HSE06": 92}, "least": {"r²SCAN": 127, "LAK": 124, "HSE06": 132}}, "the size of ¹⁷O's C_Q at the most changed O within 4 Å at charge +2, in MHz": {"values": 37, "how_many_of_those_are_of_a_form_that": {"leaves a lasting rearrangement of the film": 16, "lies over another that a wider search found at its site": 12}, "mean": {"r²SCAN": 4.87, "LAK": 4.59, "HSE06": 5.04}, "standard_deviation": {"r²SCAN": 1.8, "LAK": 1.69, "HSE06": 1.85}, "least": {"r²SCAN": 0.49, "LAK": 0.58, "HSE06": 0.4}, "most": {"r²SCAN": 7.22, "LAK": 6.75, "HSE06": 7.44}, "mean_by_the_atom's_neighbours,_or_for_a_hydroxyl's_H_by_its_O's": {"Ga3 (8 values)": {"r²SCAN": 5.94, "LAK": 5.58, "HSE06": 6.14}, "In2Ga (5 values)": {"r²SCAN": 5.94, "LAK": 5.59, "HSE06": 6.16}, "In2Ga2 (6 values)": {"r²SCAN": 1.76, "LAK": 1.68, "HSE06": 1.8}, "InGa2 (16 values)": {"r²SCAN": 5.31, "LAK": 4.99, "HSE06": 5.51}}}, "the size of ¹⁷O's C_Q at the most changed O within 4 Å at charge 0, in MHz": {"values": 33, "how_many_of_those_are_of_a_form_that": {"leaves a lasting rearrangement of the film": 4, "is shallow in r²SCAN, and may ionise in a larger cell": 1}, "mean": {"r²SCAN": 4.67, "LAK": 4.36, "HSE06": 4.85}, "standard_deviation": {"r²SCAN": 1.32, "LAK": 1.23, "HSE06": 1.35}, "least": {"r²SCAN": 1.71, "LAK": 1.6, "HSE06": 1.84}, "most": {"r²SCAN": 7.39, "LAK": 6.86, "HSE06": 7.74}, "mean_by_the_atom's_neighbours,_or_for_a_hydroxyl's_H_by_its_O's": {"Ga3 (4 values)": {"r²SCAN": 5.51, "LAK": 5.13, "HSE06": 5.71}, "In2Ga (9 values)": {"r²SCAN": 4.51, "LAK": 4.22, "HSE06": 4.7}, "In2Ga2 (3 values)": {"r²SCAN": 2.52, "LAK": 2.37, "HSE06": 2.66}, "InGa2 (14 values)": {"r²SCAN": 5.01, "LAK": 4.69, "HSE06": 5.2}}}, "the size of ⁷¹Ga's C_Q at a metal with a share of the trapped electrons at charge 0, in MHz": {"values": 38, "how_many_of_those_are_of_a_form_that": {"leaves a lasting rearrangement of the film": 5, "is shallow in r²SCAN, and may ionise in a larger cell": 1}, "mean": {"r²SCAN": 20.5, "LAK": 21.6, "HSE06": 21.3}, "standard_deviation": {"r²SCAN": 7.3, "LAK": 7.5, "HSE06": 7.6}, "least": {"r²SCAN": 6.5, "LAK": 6.6, "HSE06": 6.6}, "most": {"r²SCAN": 34.8, "LAK": 36.7, "HSE06": 35.9}, "mean_by_the_atom's_neighbours,_or_for_a_hydroxyl's_H_by_its_O's": {"3 O (32 values)": {"r²SCAN": 21.5, "LAK": 22.8, "HSE06": 22.4}, "4 O (6 values)": {"r²SCAN": 14.7, "LAK": 15.5, "HSE06": 15.2}}}, "the size of ⁷¹Ga's C_Q at the most changed metal within 4 Å at charge +2, in MHz": {"values": 21, "how_many_of_those_are_of_a_form_that": {"leaves a lasting rearrangement of the film": 8, "lies over another that a wider search found at its site": 8}, "mean": {"r²SCAN": 28.5, "LAK": 28.5, "HSE06": 29.5}, "standard_deviation": {"r²SCAN": 15.8, "LAK": 15.8, "HSE06": 16.4}, "least": {"r²SCAN": 10.9, "LAK": 11.0, "HSE06": 11.5}, "most": {"r²SCAN": 64.5, "LAK": 64.6, "HSE06": 66.8}, "mean_by_the_atom's_neighbours,_or_for_a_hydroxyl's_H_by_its_O's": {"3 O (3 values)": {"r²SCAN": 62.5, "LAK": 62.5, "HSE06": 64.9}, "4 O (16 values)": {"r²SCAN": 23.7, "LAK": 23.7, "HSE06": 24.4}}}}